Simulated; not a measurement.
{"formula": "CuGeO3", "space_group": "Pmma", "property": "the electronic and static permittivities, Born charges and optical vibrations at Γ", "method": {"name": "the dielectric response, starting from the crystal as relaxed in r²SCANh", "program": "our DFT code", "run_in": "PBEsol+U", "as_run": ["Perturbation theory here doesn't take r²SCANh with spin, so the crystal was relaxed again in PBEsol+U, with a U of 7 eV on Cu. Its cell is then the same size, and its gap on the k-mesh is 2.11 eV."], "in_general": "Perturbation theory gives the electronic permittivity and Born charges, without dispersion corrections. Where it can't take the ground state's functional, the crystal is relaxed in another. Harmonic vibrations give the ions' part. Against measurements, r²SCAN's electronic permittivity was typically 5% off (HSE06's 2%), at worst 31% high or 66% low, and the top frequency 3%. Across 120 crystals, r²SCAN's static permittivity was typically 4% off below 20, and 21% above. Our DFT code gives the electrons' response and force constants. A repeat uses VASP. Our own scripts take slopes where VASP gives only forces or Berry phases, impose symmetry and sum rules, find the modes, and apply Gonze and Lee's formulas.", "caveats": ["In our tests on other crystals, without a U, PBEsol's electronic permittivity was typically 10% above measurement, and more at narrow gaps."]}, "notes": ["Our DFT code calculated the response to a field and the vibrations at Γ by perturbation theory in PBEsol+U, for the relaxed crystal, in its magnetic order."], "structure": {"cell": {"a": 8.517, "b": 2.939, "c": 4.822}, "sites": [["Cu", "2a", 0, 0, 0], ["Ge", "2f", 0.25, 0.5, 0.4209], ["O", "2e", 0.25, 0, 0.6259], ["O", "4j", 0.0832, 0.5, 0.2134]], "relaxed_in": "r²SCANh", "starting_structure": "a measured one from the Crystallography Open Database"}, "values": {"electronic_permittivity": 4.12, "static_permittivity": 7.7, "refractive_index": 2.031, "birefringence": 0.246, "lowest_optical_vibration_at_Γ_in_cm⁻¹": 33, "highest_vibration_at_Γ_without_the_longitudinal_shift_in_cm⁻¹": 837, "highest_vibration_at_Γ_with_the_longitudinal_shift_in_cm⁻¹": 837}, "notes_on_the_results": {"notes": ["Perturbation theory here doesn't take r²SCANh with spin, so the crystal was relaxed again in PBEsol+U, with a U of 7 eV on Cu. Its cell is then the same size, and its gap on the k-mesh is 2.11 eV. In our tests on other crystals, without a U, PBEsol's electronic permittivity was typically 10% above measurement, and more at narrow gaps.", "Electronic permittivity ε∞, with the ions held: 3.84 along a, 4.77 along b and 3.76 along c, with a mean of 4.12. Well below the gap and above the vibrations, the mean gives a refractive index of 2.031, and the birefringence is 0.246. Light that passes straight through the layers has indices of 1.958 and 2.185, which differ by 0.227.", "Born charges in e, as means over directions: Cu +1.90 (principal values +1.30, +1.93 and +2.46), Ge +3.35 (principal values +2.76, +3.59 and +3.71), O1 −1.87 (principal values −2.62, −1.62 and −1.37), O2 −1.69 (principal values −2.31, −1.72 and −1.05).", "Static permittivity, with the ions free and the cell held: 8.63 along a, 7.72 along b and 6.68 along c, with a mean of 7.68. Of the 3.55 that the ions add to the mean, 0.65 comes from the vibration at 523 cm⁻¹ (kinetic energy 73% O and 25% Cu), 0.62 from that at 192 cm⁻¹ (58% O and 39% Cu) and 0.36 from that at 269 cm⁻¹ (75% O and 23% Cu). The lowest vibration that adds 0.1 or more is at 33 cm⁻¹ (63% Cu and 29% O), and adds 0.12. The polar vibrations' mean frequency, weighted by what each adds and taken over inverse squares, is 146 cm⁻¹.", "Optical vibrations at Γ, without the longitudinal shift, run from 33 to 837 cm⁻¹, and number 27. The lowest one's kinetic energy is 63% Cu and 29% O, and the highest one's 86% O and 14% Ge. With the field that a long polar wave brings, the polar vibrations reach 833 cm⁻¹ at most, so the highest frequency is still the 837 of one that isn't polar."]}, "run_times": {"this_calculation": ["Our DFT code, PBEsol+U single point, 4 runs (20 atoms, spin-polarised): from 10 s (24 k-points, light settings) to 34 s (36 k-points) on 4 vCPUs (Intel Xeon), summing to 89 s.", "Our DFT code, PBEsol+U search for the lowest filling of the orbitals, 2 runs (20 atoms, 12 k-points, spin-polarised, light settings): 7 to 13 s each on 4 vCPUs (Intel Xeon).", "Our DFT code, PBEsol+U relaxation, 2 runs (20 atoms, spin-polarised): 37 s (180 k-points, 2 steps) and 54 s (36 k-points, 13 steps) on 16 vCPUs (AMD EPYC).", "Our DFT code, PBEsol+U single point with band energies, 3 runs (20 atoms, 180 k-points, spin-polarised): from 9 s (bands at 6 k-points) to 24 s (bands at 22 k-points) on 16 vCPUs, summing to 49 s.", "Our DFT code, PBEsol+U DFPT Γ-point phonons, permittivity and Born charges with their ground state (20 atoms, 72 k-points, 288-point k-mesh for the field's response in a reduced basis, spin-polarised): 13 min on 16 vCPUs (AMD EPYC).", "Together these used 4.1 vCPU-hours."]}}